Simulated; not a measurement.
{"formula": "Zr6AlN", "space_group": "R-3", "property": "relaxed structure and formation energy", "method": {"name": "r²SCAN", "program": "dft", "known_error": "On alloys and other crystals with few anions or none in our tests, it missed measured formation enthalpies by 0.05 eV per atom and volumes by 1.5% on average. Its competing phases and elements may have used one too. Put on one zero, their energies agreed within 0.13 meV per atom in nine of ten, but about one magnetic run in fifty ended in another state."}, "notes": ["A learned potential took the relaxation's first steps, and DFT finished it. No distortion of lower symmetry was looked for, except any that an order of spins or orbitals brings, so the crystal may be unstable against one.", "The hull is built from a list of measured and predicted phases of these elements, in the same method. Most of those were relaxed by a learned potential and then loosely by DFT, which in a few left the potential's cell as it was.", "In our tests the cohesive energies of 22 transition metals missed by 0.4 eV per atom on average, and a compound carries its elements' errors in proportion.", "The states at the Fermi level are averaged over about 0.1 eV.", "The formation energy is relative to ω-Zr (lower in r²SCAN than its usual form), fcc Al and N₂ molecules.", "Our list of phases has no other structure of this formula, so none was compared."], "values": {"formation_energy_eV_per_atom": -0.588, "energy_above_hull_meV_per_atom": 96, "cohesive_energy_eV_per_atom": 5.9, "band_gap_eV": 0.0, "states_at_fermi_level_per_eV_per_atom": 0.87, "unenhanced_sommerfeld_coefficient_mJ_per_K2_per_mol_of_atoms": 2.04, "density_g_per_cm3": 6.1, "volume_Å3_per_atom": 20.01, "magnetic_order": "none", "dimensions_of_bonding": 3, "is_polar": false, "nearest_neighbours_Å": {"Zr–N": 2.25, "Zr–Al": 3.1}, "neighbours": {"Zr": "1 N at 2.25 Å, 10 Zr at 3.04 to 3.65 Å and 2 Al at 3.10 and 3.21 Å", "Al": "12 Zr (6 at 3.10 and 6 at 3.21 Å) [cuboctahedron]", "N": "6 Zr at 2.25 Å [NZr₆ octahedron]"}, "lowest_mixture_of_other_formulas": [{"formula": "Zr3AlN", "space_group": "Cmcm", "share_of_atoms": 0.625, "formation_energy_eV_per_atom": -1.095, "structure_is_from": "the Materials Project"}, {"formula": "Zr", "share_of_atoms": 0.375}], "energy_above_that_mixture_meV_per_atom": 96}, "structure": {"cell": {"a": 8.496, "c": 7.683}, "sites": [["Zr", "18f", 0.0769, 0.2494, 0.6607], ["Al", "3a", 0, 0, 0], ["N", "3b", 0, 0, 0.5]], "relaxed_in": "r²SCAN", "before_relaxation": {"source": "a calculated one from the Alexandria database", "space_group": "R-3", "cell": {"a": 8.502, "c": 7.728}, "sites": [["Zr", "18f", 0.0727, 0.2487, 0.6617], ["Al", "3a", 0, 0, 0], ["N", "3b", 0, 0, 0.5]]}}, "notes_on_the_results": {"notes": ["No lower state came from starting with parallel or opposed spins."]}, "run_times": {"relaxation_and_ground_state": ["The learned potential PET-MAD, first guess at the structure, which DFT may not use (8 atoms): 11 s on 4 vCPUs (Intel Xeon).", "r²SCAN single point, 10 runs: from 5 s (8 atoms, 250 k-points, light settings) to 52 s (8 atoms, 250 k-points, spin-polarised, light settings) on 4 vCPUs, summing to 3.1 min.", "r²SCAN single point, 6 runs (spin-polarised, light settings): from 5 s (16 atoms, 5×5×5 k-mesh) to 28 s (8 atoms, 250 k-points) on 16 vCPUs, summing to 72 s.", "r²SCAN relaxation (8 atoms, 275 k-points, 6 steps): 64 s on 4 vCPUs (AMD EPYC 7R43).", "r²SCAN single point with band energies (8 atoms, 7×7×7 k-mesh, bands at 222 k-points): 15 s on 4 vCPUs (AMD EPYC 9R45).", "Together these used 38 vCPU-minutes."]}}